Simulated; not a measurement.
{"formula": "CrV2S4", "space_group": "C2/m", "property": "orbital make-up of the electronic states", "method": {"name": "r²SCAN, with Löwdin's projections of the states", "program": "our DFT code", "known_error": "In our tests on 61 crystals, our DFT code and VASP agreed within 0.05 eV on a centre and 1 point on a share nine times in ten, but another choice of orbitals often changes a share by 10 to 60% of itself, and typically moves a centre by 0.1 eV, or by 0.3 for an early metal's d and 0.7 for a metal's p."}, "notes": ["Our DFT code projects the states on free atoms' orbitals, made orthogonal by Löwdin's method, and our own script averages over energy, so counts and shares are approximate.", "A shell's centre is the mean energy of the middle 80% of its filled states, over all its element's atoms, and its marks are the means around their 10% and 90% points. Its count includes its share of the bonds, so a formally empty shell has one too.", "Energies are from the Fermi level, and states are counted down to −17 eV. A shell may have gaps between its marks, so its centre is a mean and needn't be a level. Weight in a distant band can pull a mark far out, and the centre too.", "Densities of states are of both spins, and are converged to about 5%, except beside narrow peaks and in dips. Those at the Fermi level are averaged over about 0.1 eV, so beside a steep edge they take in its tail.", "The rest of the states lies in shells that aren't named, such as most elements' outer s, or in no orbital, as between the atoms. Most metals' empty p shells aren't projected on, so their neighbours' counts and shares take in part of that weight.", "The remaining notes are on the crystal's structure and ground state.", "r²SCAN can give a metal moments that are too large, or that the real one lacks, and can choose the wrong order."], "caution": "The crystal's structure or ground state is in some doubt; see the notes after the results.", "values": {"filled_shells": {"Cr 3d": {"electrons_per_atom": 4.8, "centre_eV": -3.26, "lower_mark_eV": -6.4, "upper_mark_eV": -1.5}, "V 3d": {"electrons_per_atom": 3.8, "centre_eV": -2.23, "lower_mark_eV": -6.0, "upper_mark_eV": -0.6}, "S 3p": {"electrons_per_atom": 4.7, "centre_eV": -4.24, "lower_mark_eV": -6.2, "upper_mark_eV": -2.2}}, "states_at_the_fermi_level_per_eV_per_atom": 0.027, "mean_states_per_eV_per_atom_in_ranges_from_the_fermi_level": {"−1.5 to 0 eV": 0.48, "−0.3 to 0 eV": 0.07, "0 to 0.3 eV": 0.17, "0 to 1.5 eV": 0.54}, "shares_at_the_fermi_level_percent": {"V 3d": 57, "Cr 3d": 20, "S 3p": 19, "the rest": 4}, "states_at_the_fermi_level_per_eV_per_atom_of_its_element": {"Cr 3d": 0.037, "V 3d": 0.053, "S 3p": 0.009}}, "structure": {"cell": {"a": 12.551, "b": 3.399, "c": 6.001, "beta": 116.35}, "sites": [["Cr", "2a", 0, 0, 0], ["V", "4i", 0.2615, 0, 0.2997], ["S", "4i", 0.1137, 0, 0.4436], ["S", "4i", 0.3672, 0, 0.0262]], "relaxed_in": "r²SCAN", "starting_structure": "a calculated one from the Materials Project"}, "ground_state": {"method": "r²SCAN", "program": "our DFT code", "energy_above_hull_meV_per_atom": 16, "magnetic_order": "antiferromagnetic"}, "notes_on_the_results": {"notes": ["Within 1.5 eV of the Fermi level the density of states, per eV and atom and averaged over about 0.1 eV, is highest (0.89) at −0.85 eV. It stays above half of that from −1.28 to −0.38 eV. Within 1.5 eV of the Fermi level it is lowest (0.025) at −0.05 eV.", "The remaining notes are on the crystal's structure and ground state.", "In its magnetic order, a distortion strains the crystal by up to 0.5% and shifts atoms by up to 0.02 Å, which is averaged out in the structure that is given.", "The ground state's bands, in r²SCAN, touch or overlap only slightly, and that functional can close a real gap."]}, "run_times": {"this_property": ["Our DFT code, r²SCAN single point with density of states (14 atoms, 294 k-points, 1,440-point k-mesh for the density of states, spin-polarised): 93 s on 16 vCPUs (AMD EPYC)."]}}